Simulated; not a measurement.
{"formula": "PTeCl9", "space_group": "Ima2", "property": "refractive index and optical absorption", "method": {"name": "r²SCAN+rVV10 by independent particles, moved to HSE06's gap, without excitons, local fields, phonons or spin–orbit coupling", "program": "dft", "known_error": "In our tests on 54 crystals with direct gaps over 1.2 eV, it missed the refractive index measured below the gap by 3% on average, while Abbe numbers were about a quarter too high, and absorption near the edge was often only half the measured."}, "notes": ["Local fields would lower the index and the absorption most for light polarised perpendicular to its chains. If p, d or f levels of Te form a band edge, spin–orbit coupling mixes them, which can brighten a weak or forbidden transition, though not one that parity forbids, and can shrink the spread between polarisations.", "The onsets share the error of HSE06's gap. In our tests on 150 semiconductors to which it gave 1 to 4 eV, HSE06 missed the measured gap by 0.3 eV on average, and was up to about 1 eV too narrow in ionic ones.", "Coordinates of k are in the reciprocal axes of the conventional cell.", "The remaining notes are on the crystal's structure and ground state.", "The gap of a halide in r²SCAN+rVV10 is typically 25 to 35% too narrow, by our tests."], "caution": "Some of these results are doubtful; see the notes after them.", "values": {"refractive_index_at_long_wavelengths": 2.03, "electronic_permittivity": 4.1, "refractive_index_at_589_nm": 2.15, "refractive_index_at_589_nm_by_polarisation": {"along a": 2.08, "along b": 2.17, "along c": 2.18}, "birefringence_at_long_wavelengths": 0.044, "birefringence_at_589_nm": 0.094, "abbe_number": 9.6, "onset_of_direct_absorption_at_1_per_μm_eV": 3.11, "onset_above_band_gap_eV": 0.24, "onset_of_direct_absorption_at_10_per_μm_eV": 3.24, "direct_absorption_at_589_nm_per_μm": 0, "efficiency_of_an_ideal_solar_cell_0.5_μm_thick_by_direct_absorption_percent": 3.5}, "structure": {"cell": {"a": 16.646, "b": 12.184, "c": 11.989}, "sites": [["P", "8c", 0.0094, 0.2237, 0], ["Te", "4b", 0.25, 0.035, 0.2921], ["Te", "4b", 0.25, 0.5984, 0.2144], ["Cl", "4b", 0.25, 0.0987, 0.7195], ["Cl", "4b", 0.25, 0.1252, 0.1121], ["Cl", "4b", 0.25, 0.199, 0.4011], ["Cl", "4b", 0.25, 0.5828, 0.9836], ["Cl", "4b", 0.25, 0.6105, 0.4129], ["Cl", "4b", 0.25, 0.6732, 0.6932], ["Cl", "8c", 0.0525, 0.6304, 0.6006], ["Cl", "8c", 0.0635, 0.6848, 0.9145], ["Cl", "8c", 0.0721, 0.1293, 0.9004], ["Cl", "8c", 0.0822, 0.1836, 0.5855], ["Cl", "8c", 0.098, 0.5884, 0.2159], ["Cl", "8c", 0.0985, 0.0462, 0.2895]], "relaxed_in": "r²SCAN+rVV10", "starting_structure": "a measured one from the Crystallography Open Database"}, "ground_state": {"method": "r²SCAN+rVV10", "program": "dft", "energy_above_hull_meV_per_atom": 0, "magnetic_order": "none"}, "notes_on_the_results": {"notes": ["Every transition is moved up by 0.65 eV, which makes the least direct gap 2.90 eV, as in HSE06. The band gap in HSE06 is 2.87 eV, and without phonons nothing is absorbed between the two.", "The transition across r²SCAN+rVV10's least direct gap, at a point near k = (0, 0.61, 0), is forbidden or nearly so: its Kane energy 2|p|²/m is under 0.01 eV. The first transition at that point whose mean Kane energy is 1 eV or more lies 0.34 eV higher.", "Some polarisation reaches 1 per μm at 3.10 eV, and at 3.71 eV all of them do, a spread of 0.61 eV. By axis, it is first reached at 3.71 eV along a, 3.10 eV along b and 3.10 eV along c.", "Up to 10 eV, the mean ε₂, smoothed by 0.1 eV, has 6 peaks, of which the lowest in energy and the most prominent are 3.2 at 3.4 eV, 4.7 at 5.7 eV, 2.3 at 7.7 eV and 3.3 at 9.0 eV.", "Sunlight (AM1.5G) offers 2.6 mA/cm² above the band gap of 2.87 eV, of which a film 500 nm thick on a mirror, with no reflection at its front, absorbs 1.5. With only the radiative loss of a perfect absorber with that gap, a film's efficiency would be 3.5%.", "Spin–orbit coupling, which is left out, narrows the least direct gap by 0.14 eV, and may move the onsets by as much."]}, "run_times": {"this_property": ["HSE06 single point with band energies (44 atoms, 4 k-points, bands at 5 k-points): 60 s on 32 vCPUs (AMD EPYC).", "r²SCAN+rVV10 single point with independent-particle optics (44 atoms, 16 k-points, 383 bands, k·p interpolation between the k-points): 68 s on 16 vCPUs (AMD EPYC).", "r²SCAN+rVV10 single point with independent-particle optics (44 atoms, 16 k-points, 1 k-point for the optics, 79 empty bands): 63 s on 16 vCPUs (AMD EPYC).", "Together these used 67 vCPU-minutes."]}}